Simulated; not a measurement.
{"formula": "Sr4N2ClF", "space_group": "R-3m", "property": "band gap", "method": {"name": "HSE06, without phonons or spin–orbit coupling, but for the values that name the coupling", "program": "dft", "known_error": "In our tests on 150 semiconductors to which it gave 1 to 4 eV, HSE06 missed the measured gap by 0.3 eV on average, and was up to about 1 eV too narrow in ionic ones."}, "notes": ["Coordinates of k are in the reciprocal axes of the conventional cell."], "structure": {"cell": {"a": 3.831, "c": 39.414}, "sites": [["Sr", "6c", 0, 0, 0.1244], ["Sr", "6c", 0, 0, 0.3891], ["N", "6c", 0, 0, 0.2433], ["Cl", "3a", 0, 0, 0], ["F", "3b", 0, 0, 0.5]], "relaxed_in": "r²SCAN", "starting_structure": "a calculated one, made by putting other elements into a structure from the Materials Project or the Crystallography Open Database and relaxing it with the learned potential PET-OMat"}, "values": {"band_gap_eV": 2.73, "gap_type": "indirect", "valence_top_at": "zone-boundary point k = (0, 0.5, 1)", "conduction_bottom_at": "Γ", "least_direct_gap_eV": 2.86, "least_direct_gap_at": "Γ", "band_gap_with_spin_orbit_eV": 2.72}, "ground_state": {"method": "r²SCAN", "program": "dft", "energy_above_hull_meV_per_atom": 4, "band_gap_eV": 2.11, "magnetic_order": "none"}, "notes_on_the_results": {"notes": ["The gap with spin–orbit coupling is HSE06's, less the 0.01 eV that the coupling takes from the gap in r²SCAN on this structure."]}, "run_times": {"this_property": ["HSE06 single point with band energies (8 atoms, 64 k-points, bands at 2 k-points): 8 s on 16 vCPUs (Intel Xeon).", "r²SCAN+SOC single point with band energies (8 atoms, 64 k-points, with a search for the band edges over many further k-points): 7 s on 16 vCPUs (Intel Xeon).", "Together these used 4.0 vCPU-minutes.", "Of these, the runs added for a study of the band edges with spin–orbit coupling (methods run: r²SCAN+SOC) used 1.9 vCPU-minutes.", "A calculation may also rest on runs that weren't added for it."]}}